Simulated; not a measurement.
{"formula": "PtSiS", "space_group": "Pca2_1", "property": "lattice thermal conductivity", "of": {"temperature_K": 600}, "method": {"name": "the phonons' Boltzmann equation with three-phonon, four-phonon and isotope scattering, and wave-like tunnelling between branches, on forces from r²SCAN", "program": "The DFT code, phono3py 4.13 and FourPhonon 1.3, with our own scripts for the force constants", "known_error": "In our test of r²SCAN near 300 K on 44 crystals that are bonded in three dimensions, it lay typically 13% above single crystals' measured values and 50% above polycrystals', and one in ten was off by a factor of 2."}, "notes": ["The conductivity is a mean over directions, for the perfect lattice as it is at 0 K, whether or not that survives to this temperature.", "The force constants were fitted to the forces in 118 randomly displaced supercells, with Born charges found by perturbation theory with r²SCAN.", "The strongest bonds set the cubic forces' share, which says little of a loosely held atom.", "The carriers' medians are weighted by the heat that each mode carries, and that of the free path needn't be the product of the other two. These medians follow whichever modes still carry the heat, so more scattering can raise them.", "Branches are counted from the lowest at each wavevector.", "The phonons' mesh has 729 wavevectors, and a listed mode's share of the heat is that of all its equivalent wavevectors together. The modes nearest Γ also stand for the longer waves that the mesh misses, so their shares, and those of the lowest frequencies, depend on the mesh.", "Tunnelling between branches is in the conductivity, and is left out of the shares of the heat and of the medians.", "The grains' walls are taken to scatter every phonon. The values by axis within one grain include tunnelling.", "The crystal is taken as perfectly ordered, and any mixing of its elements on one kind of site, as in a solid solution, would usually lower the conductivity, and greatly if their masses differ widely.", "Wavevectors q are in the reciprocal axes of the conventional cell.", "The values leave out spin–orbit coupling.", "The remaining notes are on the crystal's structure and ground state.", "The gap in r²SCAN is typically 20 to 30% too narrow, by our tests."], "structure": {"cell": {"a": 5.799, "b": 5.886, "c": 5.746}, "sites": [["Pt", "4a", 0.0119, 0.2383, 0], ["Si", "4a", 0.1074, 0.1322, 0.3893], ["S", "4a", 0.1112, 0.6408, 0.1032]], "relaxed_in": "r²SCAN", "starting_structure": "a calculated one from the Alexandria database"}, "values": {"conductivity_W_per_m_K": 16, "conductivity_by_axis_W_per_m_K": {"a": 17, "b": 12, "c": 18}, "isotopically_pure_conductivity_W_per_m_K": 16, "conductivity_in_100_nm_grains_W_per_m_K": 8.3, "conductivity_by_axis_within_one_100_nm_grain_W_per_m_K": {"a": 9.0, "b": 6.3, "c": 9.7}, "frequency_below_which_heat_is_carried_in_100_nm_grains_cm-1": {"50%": 85, "90%": 140}, "percent_of_heat_by_the_lowest_three_branches_in_100_nm_grains": 76, "lattice_thermal_diffusivity_mm2_per_s": 6.4, "isochoric_heat_capacity_MJ_per_m3_K": 2.43, "heat_carriers": {"median_free_path_nm": 87, "median_speed_km_per_s": 2.8, "median_lifetime_ps": 30, "percent_of_heat_capacity_that_carries_half_the_heat": 1.9}, "frequency_below_which_heat_is_carried_cm-1": {"50%": 78, "90%": 114}, "percent_of_heat_by_frequency_cm-1": {"0 to 40": 13, "40 to 60": 19, "60 to 80": 24, "80 to 100": 25, "100 to 120": 10, "120 to 140": 3, "140 to 160": 1, "over 160": 4}, "percent_of_heat_by_branch": {"1": 31, "2": 27, "3": 27, "4": 5, "5": 2, "6": 1, "7 to 36": 8}, "modes_that_carry_the_most_heat": [{"branch": 3, "at": "q = (1/9, 1/9, 1/9)", "equivalent_wavevectors": 8, "frequency_cm-1": 58, "speed_km_per_s": 4.9, "lifetime_ps": 44, "percent_of_heat": 2.3}, {"branch": 3, "at": "q = (1/9, 0, 1/9)", "equivalent_wavevectors": 4, "frequency_cm-1": 50, "speed_km_per_s": 5.2, "lifetime_ps": 60, "percent_of_heat": 2.0}, {"branch": 3, "at": "q = (0, 0, 1/9)", "equivalent_wavevectors": 2, "frequency_cm-1": 40, "speed_km_per_s": 6.0, "lifetime_ps": 71, "percent_of_heat": 1.8}, {"branch": 3, "at": "q = (0, 1/9, 1/9)", "equivalent_wavevectors": 4, "frequency_cm-1": 49, "speed_km_per_s": 5.2, "lifetime_ps": 50, "percent_of_heat": 1.6}, {"branch": 3, "at": "q = (1/9, 1/9, 0)", "equivalent_wavevectors": 4, "frequency_cm-1": 49, "speed_km_per_s": 5.2, "lifetime_ps": 47, "percent_of_heat": 1.5}, {"branch": 3, "at": "q = (1/9, 1/9, 2/9)", "equivalent_wavevectors": 8, "frequency_cm-1": 83, "speed_km_per_s": 4.4, "lifetime_ps": 36, "percent_of_heat": 1.3}, {"branch": 3, "at": "q = (2/9, 1/9, 1/9)", "equivalent_wavevectors": 8, "frequency_cm-1": 82, "speed_km_per_s": 4.4, "lifetime_ps": 34, "percent_of_heat": 1.2}, {"branch": 3, "at": "q = (1/9, 0, 0)", "equivalent_wavevectors": 2, "frequency_cm-1": 39, "speed_km_per_s": 5.8, "lifetime_ps": 43, "percent_of_heat": 1.0}], "heat_capacity_weighted_anharmonic_linewidth_percent_of_frequency": 0.55, "cubic_forces_at_classical_thermal_displacements_percent_of_harmonic": 16, "four_phonon_percent_of_heat_carrying_phonons_scattering": 8, "tunnelling_percent_of_conductivity": 1}, "ground_state": {"method": "r²SCAN", "program": "dft", "energy_above_hull_meV_per_atom": 0, "magnetic_order": "none"}, "notes_on_the_results": {"notes": ["The conductivity would be 10% higher without four-phonon scattering, and 1% lower in the relaxation-time approximation.", "Our own correction for the longest sound waves, which phono3py's mesh samples poorly, gives 8% of the conductivity.", "By the fitted force constants, the lowest optical mode at Γ is 119 cm⁻¹, moving the atoms mostly along a, with 89% of its kinetic energy on Pt; and the lowest mode of the waves that double the cell, at q = (0, 1/2, 0), is 73 cm⁻¹, moving the atoms mostly along c, with 81% of its kinetic energy on Pt and 13% on Si. A mode can be low because its atoms are heavy, so these shares needn't show which atom is held most loosely.", "A separate calculation of its harmonic spectrum, by frozen waves, found no imaginary mode at its own wavevectors."]}, "run_times": {"this_property": ["Drawing of randomly displaced supercells: 2 s on 4 vCPUs (AMD EPYC).", "r²SCAN single point, 82 runs: from 6 s (48 atoms, 2×2×2 k-mesh) to 28 s (60 atoms, 12 k-points) on 16 vCPUs (AMD EPYC), summing to 17 min.", "r²SCAN single point, 40 runs: from 16 s (36 atoms, 2×2×2 k-mesh) to 30 s (60 atoms, 4 k-points) on 4 vCPUs (AMD EPYC), summing to 16 min.", "r²SCAN DFPT permittivity and Born charges with their ground state (12 atoms, 96 k-points, further k-points of its own for the field's response): 34 s on 16 vCPUs (AMD EPYC).", "phono3py and FourPhonon, phonon Boltzmann transport with three-phonon scattering and randomly sampled four-phonon processes, after a fit of force constants to given forces (12 atoms, 729 three-phonon q-points): 4.5 min on 16 vCPUs (AMD EPYC).", "Together these used 7.0 vCPU-hours."]}}